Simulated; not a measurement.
{"formula": "Ba3Sr3Sb2N2", "space_group": "P6_3/mmc", "property": "relaxed structure and formation energy", "method": {"name": "r²SCAN+rVV10", "program": "dft", "known_error": "On compounds with a large volume per atom in our tests, it missed measured formation enthalpies by 0.06 eV per atom and volumes by 1.7% on average. Its competing phases and elements may have used one too. Put on one zero, their energies agreed within 0.13 meV per atom in nine of ten, but about one magnetic run in fifty ended in another state."}, "notes": ["A learned potential took the relaxation's first steps, and DFT finished it. No distortion of lower symmetry was looked for, except any that an order of spins or orbitals brings, so the crystal may be unstable against one.", "The values with spin–orbit coupling rest on a further run, with no atom moved. All the others leave it out.", "The hull is built from a list of measured and predicted phases of these elements, in the same method. Most of those were relaxed by a learned potential and then loosely by DFT, which in a few left the potential's cell as it was.", "A label such as Sb1 counts that element's sites, in the structure's order.", "Our list of phases has no other structure of this formula, so none was compared.", "The relaxed crystal is itself among the listed phases, one from the Materials Project.", "Without spin–orbit coupling, a narrow gap in r²SCAN+rVV10 of a compound of Sb, Te, Hg or Tl can be too wide as well as too narrow."], "values": {"formation_energy_eV_per_atom": -1.139, "energy_above_hull_meV_per_atom": 12, "cohesive_energy_eV_per_atom": 3.91, "band_gap_eV": 0.97, "gap_is_direct": true, "least_direct_gap_eV": 0.97, "density_g_per_cm3": 5.24, "volume_Å3_per_atom": 29.99, "magnetic_order": "none", "formation_energy_with_spin_orbit_eV_per_atom": -1.139, "band_gap_with_spin_orbit_eV": 0.91, "least_direct_gap_with_spin_orbit_eV": 0.91, "dimensions_of_bonding": 3, "is_polar": false, "nearest_neighbours_Å": {"Sr–N": 2.58, "Ba–N": 2.68, "Ba–Sb": 3.71, "Sr–Sb": 3.71}, "neighbours": {"Ba": "2 N at 2.68 Å (79° apart), 4 Ba (2 at 3.59 and 2 at 3.84 Å), 4 Sb (2 at 3.71 and 2 at 3.84 Å) and 4 Sr at 3.78 Å", "Sr": "2 N at 2.58 Å (180° apart), 4 Sr at 3.71 Å, 4 Sb (2 at 3.71 and 2 at 3.80 Å) and 4 Ba at 3.78 Å", "Sb1": "6 Sr at 3.71 Å and 6 Ba at 3.84 Å [cuboctahedron]", "Sb2": "6 Ba at 3.71 Å and 6 Sr at 3.80 Å [anticuboctahedron]", "N": "3 Sr at 2.58 Å and 3 Ba at 2.68 Å [NSr₃Ba₃ octahedron, angles 84 to 92°]"}, "lowest_mixture_of_other_formulas": [{"formula": "Ba3SbN", "space_group": "P6_3/mmc", "share_of_atoms": 0.5, "formation_energy_eV_per_atom": -1.132, "structure_is_from": "the Materials Project"}, {"formula": "Sr3SbN", "space_group": "Pm-3m", "share_of_atoms": 0.5, "formation_energy_eV_per_atom": -1.17, "structure_is_from": "the Materials Project"}], "energy_above_that_mixture_meV_per_atom": 12}, "structure": {"cell": {"a": 7.428, "c": 12.553}, "sites": [["Ba", "6h", 0.8277, 0.6554, 0.25], ["Sr", "6g", 0.5, 0, 0], ["Sb", "2a", 0, 0, 0], ["Sb", "2c", "1/3", "2/3", 0.25], ["N", "4f", "1/3", "2/3", 0.6147]], "relaxed_in": "r²SCAN+rVV10", "before_relaxation": {"source": "a calculated one from the Materials Project", "space_group": "P6_3/mmc", "cell": {"a": 7.547, "c": 12.717}, "sites": [["Ba", "6h", 0.8273, 0.6546, 0.25], ["Sr", "6g", 0.5, 0, 0], ["Sb", "2a", 0, 0, 0], ["Sb", "2c", "1/3", "2/3", 0.25], ["N", "4f", "1/3", "2/3", 0.6127]]}}, "notes_on_the_results": {"notes": ["The formation energy is relative to bcc Ba, fcc Sr (ferromagnetic in r²SCAN+rVV10, unlike the real metal; the moments lower it by about 8 meV per atom), rhombohedral Sb and N₂ molecules.", "No moments survive from a start with parallel spins.", "The band gap is direct, at Γ."]}, "run_times": {"relaxation_and_ground_state": ["The learned potential PET-MAD, first guess at the structure, which DFT may not use (20 atoms): 9 s on 4 vCPUs (Intel Xeon).", "r²SCAN+rVV10 single point, 3 runs (20 atoms): from 11 s (32 k-points) to 23 s (18 k-points, spin-polarised) on 4 vCPUs, summing to 46 s.", "r²SCAN+rVV10 relaxation (20 atoms, 48 k-points, 5 steps): 24 s on 4 vCPUs (Intel Xeon 6975P-C).", "r²SCAN+rVV10 single point with band energies (20 atoms, 75 k-points, bands at 48 k-points): 3 s on one H100 GPU.", "r²SCAN+rVV10 single point with band energies (20 atoms, 75 k-points, bands at 3 k-points): 36 s on 4 vCPUs (Intel Xeon Platinum 8375C).", "r²SCAN+rVV10+SOC single point with band energies (20 atoms, 32 k-points, bands at 8 k-points): 2.4 min on 4 vCPUs (Intel Xeon Platinum 8124M).", "Together these used 17 vCPU-minutes and 3 s of an H100."]}}